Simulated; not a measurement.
{"film": "amorphous InGaZnO₄ (cooled at 270 K/ps)", "defect": "one added H", "method": "Plane-wave PAW DFT in VASP 6.6.1, with the potentials In_d, Ga_d_GW, Zn, O and H, at 450 eV, in a periodic amorphous cell of about 72 metal atoms, made self-consistent at the one k-point (¼, ¼, ¼). Each run begins with a rough one in PBEsol, which in a charged cell gives a BRMIX warning, as it starts from neutral atoms. Every run is a single point at a structure that r²SCAN relaxed in our DFT code, in a cell that a learned potential had quenched. A defect's structure is a minimum from a search about one site. It needn't be the lowest there, nor its charge the stable one. The cell has one defect for about 100 O, and a uniform background cancels any charge. Its O are matched to the perfect film's by the least movement, which also names any vacant site, and a distance from the defect is from the nearest of that site and its H. r²SCAN and LAK are meta-GGAs, and HSE06 is a screened hybrid. A shift is a core electron's binding energy, as XPS sees it, less its element's mean in the perfect cell. An initial-state shift has no hole, and is that of the depth of r²SCAN's 1s level, for the metals too. A shift with the hole comes from the cost in total energy of taking an electron from one atom's O 1s, In 3d, Ga 2p or Zn 2p shell and out of the cell, while the valence electrons relax, without spin, and the atoms and the other core electrons are held. That cost less the 1s level's depth is set against its mean over eight O, or two atoms of that metal, drawn at random from the perfect cell, and the difference is added to the initial-state shift. A defect's cell is aligned with the perfect one on the levels of the half of the atoms that lie furthest from the defect. The atoms described are any hydroxyl's O, the nearest metal to any H on metal and, where electrons are trapped, the nearby metal or pair of metals whose spheres gain most s electrons in r²SCAN. Beside an H, those must also match the metals that hold the electrons in our DFT code. If that leaves no O or no metal, the most changed one is added, which is that within 4 Å whose 1s level the defect moves most, up or down. In, Ga and Zn count as bonded to O within 2.65, 2.35 and 2.5 Å, and to H within 2.45, 2.2 and 2.25, and H to O within 1.3.", "film's_making": "The film is modelled by 8 cubic, periodic and stoichiometric cells of 168 atoms, with no surface and no hydrogen of their own. A learned potential cooled each from a melt, at 270 K/ps from 1,900 to 700 K, at no pressure. r²SCAN relaxed the cells to zero pressure, though a cube keeps a shear stress of about 1 GPa, and aged them: it put a vacancy (neutral, and +2) or a proton at each O, or a hydride beside each metal atom, relaxed, undid that and relaxed again, and kept any form that was over 0.04 eV lower with no O–O or metal–metal bond. A wider search can still find lower ones. A sputtered or ALD film isn't made so, and its structure may differ.", "known_errors": "An initial-state shift can have the wrong sign beside a defect: in our first 450 or so defects, r²SCAN's hole added 0.4 to 1.0 eV at a hydroxyl, and took 0.3 to 1.0 eV from a metal with trapped electrons, 0.2 ± 0.1 from a hydride's metal and 0.1 ± 0.2 from an O beside a vacancy. Beside a charged defect that was alone, with no free carriers, the shifts would be roughly 0.2 eV higher for each positive charge and lower for each negative one, which can be 100% of them, and that isn't added. The few drawn atoms leave the zero of the shifts with a hole unsure by about 0.04 eV, or 8% of a shift of 0.5 eV. In five defects' cells, a cutoff of 600 eV or four k-points moved r²SCAN's shifts by at most 0.01 eV, or 2% of their mean size. Between gases, such shifts were within about 5% of those of PySCF with all electrons, though each metal had only two or three gases. No larger cell was tried, and no second code has repeated a film.", "lab_check": "Against hydroxyls' measured O 1s shifts in eight crystalline hydroxides and oxyhydroxides, r²SCAN's were 14% (0.16 eV) off on average, mostly too small, which passes our bar of 25%. LAK's and HSE06's were 12% off. In amorphous InGaZnO₄, ZnGa₂O₄ and ZnAl₂O₄, seven separations of O 1s from a metal's line, less the same in that metal's own oxide, were 92% (0.23 eV) off in r²SCAN, which misses that bar, though the sources themselves scatter by 0.1 to 0.3 eV. The shifts of metal–metal bonds in GaSe and InSe had the right sign and were 33% too small, but are too few for a test. No shift at a vacancy or a hydride was checked.", "series": "XPS shifts: added H atoms in amorphous InGaZnO₄ (cooled at 270 K/ps)", "cell": {"name": "cell 2, site 107, from a later search", "atoms_with_no_defect": "In24 Ga24 Zn24 O96", "side_Å": 13.05, "film's_density_g/cm³": 5.75}, "charge": "+1", "hydrogen_is": "a hydroxyl", "atoms_within_4_Å_of_the_defect_or_described_below,_by_their_numbers_in_this_cell,_xyz_in_Å": "H 168: 0.00 0.00 0.00; O 119: 0.45 0.07 0.87; O 95: 0.22 -0.49 -1.67; Zn 60: 2.20 -0.69 0.09; Zn 71: -0.85 0.06 2.37; O 154: -1.81 1.64 -1.04; Ga 35: 1.66 1.74 1.22; O 77: 2.39 1.26 -0.53; Ga 43: 0.69 -2.27 -1.79; In 6: -1.74 -0.16 -2.41; In 22: 1.15 1.41 -2.39; O 102: -2.54 0.60 1.65; O 74: 0.17 2.89 1.23; Ga 24: -0.89 3.10 -0.37; O 165: -0.50 -3.22 -0.75; Ga 36: -3.21 1.02 -0.05; O 90: 2.38 -2.27 -0.93; O 107: 1.75 0.76 2.88; O 78: 0.29 3.22 -1.74; O 101: -3.52 -0.43 -1.14; O 106: -1.34 -1.70 3.12; O 115: 3.61 -0.91 1.31", "atoms": [{"line": "O 1s of atom 119", "is": "a hydroxyl's O", "neighbours_(and_how_many_O_each_metal_has)": "Zn at 1.97 Å (4 O), Zn at 2.06 Å (4 O), Ga at 2.10 Å (5 O); H at 0.984 Å", "from_the_defect_Å": 0.98, "in_the_perfect_film": "Zn at 1.84 Å (3 O), Ga at 1.89 Å (5 O), Zn at 1.92 Å (4 O)", "moved_from_there_Å": 0.19, "initial-state_shift_in_r²SCAN_eV": 0.87, "of_which_the_change_from_the_perfect_film_eV": 1.54, "shift_with_the_hole_eV": {"r²SCAN": 1.49, "LAK": 1.59, "HSE06": 1.51}}, {"line": "Ga 2p of atom 35", "is": "the most changed metal within 4 Å", "neighbours": "O at 1.88, 1.88, 1.94, 1.96 and 2.10 Å; nearest metal Zn at 2.73 Å", "from_the_defect_Å": 2.7, "in_the_perfect_film": "O at 1.89, 1.89, 1.92, 1.97 and 2.06 Å; nearest metal Zn at 2.70 Å", "moved_from_there_Å": 0.08, "initial-state_shift_in_r²SCAN_eV": 0.57, "of_which_the_change_from_the_perfect_film_eV": 0.53, "shift_with_the_hole_eV": {"r²SCAN": 0.49, "LAK": 0.55, "HSE06": 0.49}}], "other_atoms_within_4_Å": {"columns": "the atom (and its neighbours), its distance from the defect in Å, its initial-state shift in r²SCAN, and the change in that from the perfect film, in eV", "rows": ["O 95 (In2Ga) 1.76 0.18 0.38", "Zn 60 (4 O) 2.30 0.17 0.45", "Zn 71 (4 O, was 3 O) 2.52 0.28 0.08", "O 154 (InGa2) 2.65 -0.01 0.07", "O 77 (InGaZn2) 2.75 0.89 0.52", "Ga 43 (4 O) 2.97 0.02 0.16", "In 6 (6 O) 2.98 -0.06 -0.01", "In 22 (6 O) 3.01 0.29 0.16", "O 102 (InGaZn) 3.08 -0.26 -0.02", "O 74 (Ga3) 3.14 0.86 0.34", "Ga 24 (4 O) 3.25 -0.13 0.10", "O 165 (Ga2Zn) 3.34 0.21 -0.03", "Ga 36 (4 O) 3.37 -0.49 0.00", "O 90 (InGaZn2) 3.42 0.18 0.15", "O 107 (InGa2) 3.46 0.36 0.41", "O 78 (InGaZn) 3.67 -0.07 0.18", "O 101 (InGaZn, was InGaZn2) 3.72 -0.10 -0.04", "O 106 (Ga2Zn) 3.80 0.39 -0.06", "O 115 (GaZn2) 3.95 -0.26 -0.01"]}, "initial-state_shifts_in_r²SCAN_of_the_cell's_95_O_other_than_a_hydroxyl's": {"mean_change_from_the_perfect_film_of_the_12_within_4_Å_eV": 0.16, "greatest_eV": {"here": 1.1, "at_the_same_sites_in_the_perfect_film": 0.89}, "number_over_+0.8_eV": {"here": 6, "at_the_same_sites_in_the_perfect_film": 3}}, "rough_addition_to_the_shifts_beside_the_defect_if_it_were_alone,_with_no_background_or_free_carriers,_as_a_point_charge_in_the_film's_calculated_static_permittivity_eV": 0.21, "mean_seconds_for_one_hole_on_16_vCPUs,_with_the_last_two_starting_from_r²SCAN's_orbitals": {"the start in PBEsol": 284, "r²SCAN": 456, "LAK": 518, "HSE06": 2636}, "run_times": ["r²SCAN ground state, with core levels and field gradients, in VASP, 2 runs (168 to 169 atoms): 667 to 799 s each on 16 vCPUs (AMD EPYC).", "single points with a core hole in r²SCAN, then LAK, then HSE06, in VASP, 2 runs (169 atoms): 3,878 to 3,912 s each on 16 vCPUs (AMD EPYC).", "LAK ground state, with core levels and field gradients, in VASP (169 atoms): 727 s on 16 vCPUs (Intel Xeon).", "HSE06 ground state, with core levels and field gradients, in VASP (169 atoms): 3,960 s on 16 vCPUs (AMD EPYC)."]}